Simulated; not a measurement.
{"material": "amorphous SiO₂/largely crystalline HfO₂ with an oxide layer of Tm, at 10.9×10¹⁴ cations/cm²", "family": "thinner and thicker dipole layers between amorphous silica and largely crystalline hafnia", "design": {"dopant": "Tm", "codopant": null, "share": 50, "cations": 12}, "added_cations_1e14_per_cm2": {"Tm": 10.88}, "method": "Learned potentials made this structure. NEP89 quenched the two films, and PET-MAD relaxed them, and then, with every mass set to 25 u, melted the middle of the stack at 5000 K, held it at 3200 K for 4.5 ps, cooled it to 1400 K in 9 ps and then to 100 K, and relaxed it. r²SCAN in our DFT code at 500 eV (PAW, Γ point, dipole correction) then relaxed it for up to 12 steps, towards 0.12 eV/Å. Atoms tagged 0 stayed where the potentials put them, and those tagged 2 moved as one body. The undoped stacks' and crystalline oxides' values were calculated beforehand in our DFT code, with the same PAW files. A threshold shift is the vacuum step of a blank, which is the same stack with a layer of HfO₂, less this stack's. The learned potential is poor for open 4f shells, so it melted Lu in place of Tm, and only the DFT relaxation tells the two apart. There Tm is trivalent, with its 4f electrons held in the core, so their levels are left out of the gap. The blank's layer has as many cations as this one. What HSE06 adds to the blank is taken from a blank with eight. No cell was tested for whether bonds still join the silica to the hafnia.", "check_against_measurements": "At this dose the method failed its check. With La, Al and Y, mean shifts from the blank were 0.37 V off, where predicting no shift gives 0.29, though the three came out in the measured order. From the stack with no layer, which wasn't the check's zero, they were 0.20 V off. The measured values were interpolated or scaled from other doses, and the other elements and quantities are unchecked at this one. No measured shift was compared for Tm.", "limits": "There is no silicon channel, gate metal or fixed charge, and the layer was put at the interface by hand. The potentials have no explicit long-range electrostatics. PET-MAD's energies favour large dipoles more than r²SCAN's do, so it probably exaggerates differences between layers. The slab's free faces can set its gap. The melt's height is fixed by an assumed volume for each oxide, which the added thickness mostly repeats.", "note": "This is one small glass. Its step scatters from glass to glass by 0.6 to 1.2 V, depending on the layer, so only the mean of many is a prediction. A state's shares are as our DFT code divides it among the atoms, and another division would give other shares.", "caution": "Some of these results are doubtful; see the notes after them.", "zero_of_the_shifts": "The blank only adds HfO₂ to HfO₂, which should shift nothing, yet its vacuum step lies 0.41 ± 0.05 V from that of the stack with no layer, for an unknown cause. So the zero of these shifts is unsure by about that much, and those from the blank were mostly more negative than the measured ones. This layer's mean shift is negative from the blank and positive from the stack with no layer, so the calculation doesn't show which way it moves a threshold.", "threshold_shift_of_all_cells_V": {"mean": -0.392, "standard_error": 0.08, "cells": 128, "mean_from_the_stack_with_no_layer": 0.018}, "r2SCAN": {"vacuum_step_hafnia_less_silica_eV": 0.144, "slab_gap_eV": 3.596, "highest_filled_state_shares": {"O": 0.95, "Si": 0.0, "Hf": 0.04, "Tm": 0.0}, "lowest_empty_state_shares": {"O": 0.61, "Si": 0.35, "Hf": 0.0, "Tm": 0.04}, "threshold_shift_V": -2.004, "largest_force_left_eV_per_angstrom": 0.085, "dopants": {"Tm": {"effective_coordination_number": 5.19, "oxygen_bond_angstrom": 2.208, "share_of_its_oxygens_on_Si": 0.45, "share_of_its_oxygens_on_Hf": 0.53}}, "Si_O_Si_bridges": 39, "oxygens_on_one_Si": 17, "O_O_bonds": 0}, "structure_from_the_learned_potentials": {"cell_angstrom": [10.5, 10.5, 30.0], "elements": "O Si O O O O Si O O O Si O O Si O O Si Si Si O O Si O O O Si Si O Si O O O Si O O Si Si O O Si O Si O Si O O O O Si Si O O Si O O Si O O Si O O O O O O O Si O O O Si O O O Hf O O O O O Hf O O Hf O O Hf O O O Hf O O O Hf O O O Hf O Hf O O O O O O O O O O O Hf O O Hf Hf Hf O O Hf O O Hf Hf Hf Hf Hf Hf Hf O O O Hf Hf Hf O O O O O O Hf O O O O Tm O O O O Tm O Tm O Tm Tm O Tm O Tm Tm Tm Tm O O Tm O O O O O Tm", "tags": "010010001011001101110100101100110100100110001000000100100001011101101111112212221112112212212112212111222112122222112122222121222111111121111212111111111111111111111111111111", "positions_angstrom": [[7.891, 5.193, 6.146], [8.498, 1.766, 11.004], [6.822, 0.282, 7.876], [1.609, 0.13, 7.826], [1.902, 1.309, 10.046], [0.536, 1.276, 5.705], [8.693, 3.921, 6.81], [8.406, 7.182, 7.847], [3.611, 0.835, 16.365], [0.491, 7.145, 7.739], [9.934, 3.466, 9.424], [7.6, 1.808, 9.689], [2.058, 3.404, 5.196], [9.74, 7.282, 8.786], [10.06, 6.395, 10.079], [7.176, 9.134, 9.813], [4.563, 2.6, 8.084], [8.011, 9.158, 13.288], [0.755, 2.445, 14.784], [4.306, 4.018, 13.45], [5.439, 8.671, 7.579], [8.703, 9.401, 15.915], [3.94, 5.146, 5.057], [1.858, 6.798, 5.466], [2.842, 8.091, 9.494], [4.308, 0.776, 5.756], [5.282, 3.136, 14.42], [9.065, 10.375, 13.572], [6.03, 9.64, 8.729], [7.02, 7.79, 5.673], [4.918, 3.478, 15.941], [3.402, 6.521, 16.083], [7.302, 1.797, 8.142], [9.718, 8.812, 9.376], [4.41, 7.724, 5.311], [0.564, 7.515, 6.143], [8.657, 9.307, 10.481], [9.622, 7.086, 5.515], [4.414, 2.258, 5.007], [2.517, 3.865, 10.129], [10.353, 9.416, 15.845], [1.221, 1.483, 8.628], [6.127, 2.892, 8.182], [3.434, 6.524, 5.793], [4.452, 3.369, 19.621], [3.928, 3.719, 7.13], [5.436, 10.142, 5.398], [4.317, 1.161, 7.347], [8.194, 6.815, 6.267], [3.628, 3.622, 5.541], [8.135, 2.38, 6.858], [1.826, 3.614, 14.367], [0.884, 2.815, 6.125], [3.536, 6.479, 7.403], [0.953, 4.021, 9.648], [1.424, 10.497, 6.204], [8.848, 4.271, 8.371], [2.868, 0.084, 5.468], [5.616, 8.594, 5.962], [9.361, 3.15, 10.921], [0.703, 9.109, 5.886], [3.724, 10.334, 12.495], [2.958, 5.454, 9.794], [4.939, 10.247, 9.807], [10.112, 3.799, 6.037], [3.761, 2.974, 9.49], [2.961, 6.711, 8.85], [1.507, 2.741, 7.641], [2.459, 3.765, 11.725], [10.122, 1.919, 8.826], [2.731, 4.343, 13.234], [1.256, 8.923, 11.699], [6.539, 3.273, 21.009], [8.119, 5.61, 19.347], [10.048, 0.542, 23.464], [8.3, 9.926, 23.177], [10.143, 0.618, 21.28], [6.548, 9.604, 24.988], [8.299, 7.202, 22.984], [8.295, 1.952, 22.977], [0.028, 8.544, 17.941], [8.436, 8.68, 17.368], [0.617, 2.372, 16.43], [4.797, 8.456, 24.566], [10.072, 6.08, 21.424], [2.234, 1.169, 18.804], [1.296, 8.458, 24.569], [1.296, 4.679, 23.179], [5.338, 1.545, 13.995], [4.797, 9.926, 23.174], [8.296, 3.203, 24.563], [5.297, 9.016, 16.479], [8.298, 4.677, 23.177], [7.821, 0.82, 19.018], [8.393, 6.963, 20.702], [3.048, 1.911, 24.933], [3.052, 7.162, 24.941], [4.62, 5.968, 19.242], [6.547, 5.791, 23.468], [4.965, 0.727, 19.057], [8.285, 0.07, 20.718], [10.354, 0.048, 18.151], [4.795, 4.678, 23.178], [6.544, 7.163, 24.936], [6.546, 1.911, 24.931], [6.434, 6.286, 21.241], [6.307, 6.294, 17.047], [4.793, 7.203, 22.981], [3.174, 0.749, 21.178], [4.795, 1.952, 22.977], [10.044, 1.91, 24.936], [1.296, 9.927, 23.176], [3.047, 0.542, 23.462], [1.294, 7.205, 22.987], [3.071, 6.043, 21.336], [6.381, 4.572, 19.589], [8.298, 8.455, 24.567], [1.127, 1.86, 20.413], [3.046, 9.604, 24.989], [1.294, 1.954, 22.979], [4.796, 3.203, 24.563], [10.049, 9.602, 24.992], [10.044, 7.16, 24.945], [1.214, 7.171, 20.86], [10.046, 5.793, 23.471], [3.3, 10.035, 19.434], [1.295, 3.205, 24.565], [6.549, 0.54, 23.461], [3.046, 5.793, 23.47], [4.623, 7.3, 20.825], [0.502, 6.773, 16.755], [2.066, 3.464, 20.886], [6.476, 0.515, 21.398], [4.714, 7.262, 17.301], [2.898, 4.687, 19.643], [5.075, 1.899, 20.872], [6.546, 4.351, 24.991], [1.325, 5.965, 19.29], [7.609, 8.785, 20.149], [8.057, 8.421, 14.75], [2.473, 3.954, 17.857], [10.046, 4.35, 24.993], [1.718, 7.078, 15.166], [3.045, 4.351, 24.993], [9.178, 0.288, 10.914], [6.535, 3.365, 18.046], [6.86, 3.6, 14.396], [4.271, 10.136, 14.79], [2.249, 5.907, 13.273], [9.839, 2.652, 14.09], [8.042, 0.423, 16.085], [8.602, 8.443, 11.9], [4.13, 2.484, 17.607], [10.179, 8.141, 19.902], [1.564, 0.37, 16.712], [9.021, 3.908, 16.852], [5.554, 0.558, 11.879], [8.017, 1.752, 14.222], [2.379, 8.954, 14.955], [0.366, 4.574, 17.713], [2.063, 9.034, 18.062], [0.674, 9.68, 13.625], [7.074, 4.507, 16.374], [2.767, 9.953, 10.643], [6.568, 9.742, 18.18], [0.257, 7.527, 13.775], [10.422, 2.882, 19.184], [9.187, 1.887, 17.73], [7.415, 1.773, 12.177], [4.913, 8.546, 19.155], [6.487, 9.629, 13.052], [2.864, 8.508, 20.768], [1.416, 0.993, 14.476], [0.732, 6.944, 11.859]]}, "structure_after_r2SCAN": {"cell_angstrom": [10.5, 10.5, 30.0], "elements": "O Si O O O O Si O O O Si O O Si O O Si Si Si O O Si O O O Si Si O Si O O O Si O O Si Si O O Si O Si O Si O O O O Si Si O O Si O O Si O O Si O O O O O O O Si O O O Si O O O Hf O O O O O Hf O O Hf O O Hf O O O Hf O O O Hf O O O Hf O Hf O O O O O O O O O O O Hf O O Hf Hf Hf O O Hf O O Hf Hf Hf Hf Hf Hf Hf O O O Hf Hf Hf O O O O O O Hf O O O O Tm O O O O Tm O Tm O Tm Tm O Tm O Tm Tm Tm Tm O O Tm O O O O O Tm", "tags": "010010001011001101110100101100110100100110001000000100100001011101101111112212221112112212212112212111222112122222112122222121222111111121111212111111111111111111111111111111", "positions_angstrom": [[7.891, 5.193, 6.146], [8.507, 1.771, 10.999], [6.822, 0.282, 7.876], [1.609, 0.13, 7.826], [1.898, 1.344, 10.05], [0.536, 1.276, 5.705], [8.693, 3.921, 6.81], [8.406, 7.182, 7.847], [3.615, 0.754, 16.294], [0.491, 7.145, 7.739], [9.946, 3.476, 9.415], [7.58, 1.813, 9.697], [2.058, 3.404, 5.196], [9.74, 7.282, 8.786], [10.019, 6.357, 10.048], [7.182, 9.116, 9.784], [4.563, 2.6, 8.084], [7.993, 9.184, 13.234], [0.837, 2.412, 14.693], [4.366, 4.062, 13.374], [5.439, 8.671, 7.579], [8.698, 9.374, 15.855], [3.94, 5.146, 5.057], [1.858, 6.798, 5.466], [2.934, 8.009, 9.553], [4.308, 0.776, 5.756], [5.307, 3.136, 14.344], [9.053, 10.395, 13.51], [6.03, 9.64, 8.729], [7.02, 7.79, 5.673], [4.941, 3.444, 15.869], [3.385, 6.426, 15.97], [7.302, 1.797, 8.142], [9.725, 8.813, 9.354], [4.41, 7.724, 5.311], [0.564, 7.515, 6.143], [8.66, 9.306, 10.459], [9.622, 7.086, 5.515], [4.414, 2.258, 5.007], [2.519, 3.795, 10.142], [10.345, 9.379, 15.749], [1.221, 1.483, 8.628], [6.127, 2.892, 8.182], [3.434, 6.524, 5.793], [4.433, 3.238, 19.572], [3.928, 3.719, 7.13], [5.436, 10.142, 5.398], [4.317, 1.161, 7.347], [8.194, 6.815, 6.267], [3.628, 3.622, 5.541], [8.135, 2.38, 6.858], [1.918, 3.61, 14.374], [0.884, 2.815, 6.125], [3.536, 6.479, 7.403], [0.966, 4.027, 9.646], [1.424, 10.497, 6.204], [8.848, 4.271, 8.371], [2.868, 0.084, 5.468], [5.616, 8.594, 5.962], [9.365, 3.152, 10.897], [0.703, 9.109, 5.886], [3.742, 10.294, 12.423], [3.031, 5.364, 9.793], [4.929, 10.256, 9.766], [10.112, 3.799, 6.037], [3.78, 2.926, 9.494], [3.068, 6.642, 8.892], [1.507, 2.741, 7.641], [2.457, 3.699, 11.733], [10.124, 1.928, 8.804], [2.778, 4.34, 13.211], [1.238, 8.888, 11.633], [6.501, 3.068, 20.953], [8.02, 5.48, 19.241], [9.955, 0.354, 23.376], [8.208, 9.738, 23.09], [10.076, 0.461, 21.192], [6.456, 9.416, 24.901], [8.206, 7.014, 22.898], [8.203, 1.764, 22.89], [-0.002, 8.452, 17.869], [8.42, 8.621, 17.28], [0.606, 2.307, 16.325], [4.704, 8.268, 24.479], [9.977, 5.907, 21.331], [2.204, 1.032, 18.731], [1.204, 8.27, 24.482], [1.204, 4.491, 23.092], [5.294, 1.557, 13.906], [4.704, 9.738, 23.087], [8.204, 3.015, 24.476], [5.235, 8.925, 16.44], [8.205, 4.489, 23.09], [7.759, 0.686, 18.979], [8.314, 6.804, 20.61], [2.956, 1.723, 24.846], [2.959, 6.974, 24.854], [4.541, 5.831, 19.148], [6.455, 5.603, 23.381], [4.916, 0.586, 18.985], [8.209, -0.056, 20.681], [10.334, -0.046, 18.078], [4.702, 4.49, 23.091], [6.451, 6.975, 24.849], [6.454, 1.723, 24.844], [6.352, 6.098, 21.16], [6.279, 6.292, 16.985], [4.701, 7.015, 22.894], [3.096, 0.541, 21.108], [4.702, 1.764, 22.89], [9.951, 1.722, 24.849], [1.204, 9.739, 23.089], [2.954, 0.354, 23.375], [1.201, 7.017, 22.9], [2.99, 5.86, 21.251], [6.307, 4.408, 19.583], [8.206, 8.267, 24.48], [1.082, 1.702, 20.334], [2.953, 9.416, 24.902], [1.201, 1.766, 22.892], [4.703, 3.015, 24.476], [9.956, 9.414, 24.905], [9.952, 6.972, 24.858], [1.132, 6.962, 20.769], [9.954, 5.605, 23.384], [3.242, 9.883, 19.358], [1.203, 3.017, 24.478], [6.456, 0.352, 23.374], [2.953, 5.605, 23.383], [4.527, 7.134, 20.748], [0.492, 6.693, 16.668], [2.11, 3.243, 20.823], [6.366, 0.323, 21.321], [4.644, 7.164, 17.243], [2.848, 4.518, 19.564], [4.995, 1.733, 20.803], [6.454, 4.163, 24.904], [1.245, 5.74, 19.206], [7.582, 8.649, 20.069], [8.041, 8.426, 14.674], [2.498, 3.814, 17.753], [9.954, 4.162, 24.906], [1.714, 7.047, 15.104], [2.952, 4.163, 24.906], [9.18, 0.294, 10.863], [6.497, 3.259, 17.986], [6.88, 3.601, 14.319], [4.269, 10.072, 14.728], [2.282, 5.892, 13.211], [9.976, 2.669, 13.903], [8.067, 0.403, 16.017], [8.596, 8.445, 11.864], [4.188, 2.376, 17.535], [10.142, 7.964, 19.794], [1.558, 0.298, 16.637], [8.978, 3.728, 16.718], [5.56, 0.622, 11.854], [8.149, 1.822, 14.231], [2.366, 8.925, 14.888], [0.389, 4.397, 17.55], [2.033, 8.917, 17.951], [0.662, 9.656, 13.566], [7.042, 4.471, 16.35], [2.771, 9.92, 10.612], [6.52, 9.585, 18.155], [0.262, 7.488, 13.709], [10.425, 2.772, 19.094], [9.113, 1.767, 17.712], [7.46, 1.788, 12.194], [4.87, 8.408, 19.117], [6.474, 9.642, 12.982], [2.77, 8.312, 20.646], [1.484, 0.962, 14.375], [0.75, 6.892, 11.814]]}, "notes_on_the_results": {"known_limit": "Where our DFT code holds a lanthanide's 4f shell in the core, it uses pslibrary's PAW files with an added f projector. That projector was set by agreement with VASP, so a repeat in VASP isn't wholly independent. "}, "run_times": ["melt and quench of 2 cells with the learned potential PET-MAD, 64 runs (174 atoms): 3,238 to 5,021 s each on 4 vCPUs (AMD EPYC).", "r²SCAN relaxation in our DFT code, 128 runs (174 atoms): 156 to 1,093 s each on 16 vCPUs (AMD EPYC, Intel Xeon).", "HSE06 single point in our DFT code, 4 runs (174 atoms): 609 to 1,750 s each on 16 vCPUs (AMD EPYC, Intel Xeon)."]}